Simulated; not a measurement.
{"formula": "RuGe", "space_group": "P2_13", "property": "point defect", "of": {"defect": "interstitial H"}, "method": {"name": "r²SCAN supercell at one k-point, searched from several starting structures in PBEsol, corrected for its size, and set against HSE06's band edges", "program": "VASP 6.6.1, with our DFT code for the band edges and the permittivity, and pydefect 0.10.1 for the correction", "known_error": "Hydrogen's levels were 0.07 eV from measured ones on average in eight semiconductors; formation energies were 0.5 eV off for Schottky and Frenkel pairs, nearly all in halides, and a like calculation of neutral oxygen vacancies was 0.8 eV off."}, "notes": ["Charges from +1 to −1 were calculated, in a supercell of 64 atoms whose images lie 9.7 Å apart. There, at one mean-value k-point, away from Γ, VASP relaxed twelve defect structures with PBEsol, and then, with r²SCAN, the best at each charge that the defect held. A relaxation stops, often at its first step in the second functional, once it is predicted to gain under 4 meV more in the first or 8 meV in the second, and that gain is counted. One that runs out of steps may have up to 50 meV left. The size correction (after Kumagai and Oba) uses a static permittivity of 54, from our DFT code's perturbation theory with r²SCAN. That functional gives this crystal a direct gap of only 0.29 eV, so the permittivity is a rough one, from a coarse k-mesh that avoids the points of high symmetry.", "H₂ is taken as no richer than at 1000 K and 1 bar, and all else is at 0 K.", "Only the nearest neighbours are listed, so longer bonds may be left out.", "The remaining notes are on the crystal's structure and ground state.", "In an intermetallic compound, boride, carbide or silicide of a transition metal, the gap in r²SCAN can be too wide as well as too narrow."], "caution": "Some of these results are doubtful; see the notes after them.", "values": {"host_band_gap_eV": 0.61, "stable_charges": [1, 0], "further_charges_may_be_stable": true, "transition_levels": [{"charges": "+1/0", "above_valence_band_eV": null, "below_conduction_band_eV": null}], "formation_energy_with_fermi_level_at_valence_band_top_eV": {"+1": 0.93, "0": null}, "formation_energy_with_fermi_level_in_mid_gap_eV": 1.24, "growth_for_these_energies": {"favours_the_defect": "most", "chemical_potentials_from_elements_at_0_K_eV": {"H": -0.71}, "in_equilibrium_with": ["H₂ gas at 1000 K and 1 bar"]}}, "structure": {"cell": {"a": 4.854}, "sites": [["Ru", "4a", 0.3727, 0.3727, 0.3727], ["Ge", "4a", 0.6639, 0.6639, 0.6639]], "relaxed_in": "r²SCAN", "starting_structure": "a calculated one from the Materials Project"}, "ground_state": {"method": "r²SCAN", "program": "our DFT code", "energy_above_hull_meV_per_atom": 7, "magnetic_order": "none"}, "notes_on_the_results": {"notes": ["Aligned by the mean electrostatic potential, HSE06's valence-band top lies 0.24 eV below r²SCAN's, and its conduction-band bottom 0.19 eV above r²SCAN's, whose gap is 0.19 eV with the supercell's settings. Unless it is said below, a deep level stays put while those edges move, so its depth changes by that edge's shift.", "The level (+1/0) isn't settled: at a charge of 0, no state was found that holds its electron, but with a calculated band mass of 20 free-electron masses that would be bound too tightly for a hydrogen-like model. It isn't known whether the defect can turn negative.", "At a charge of +1, it has 3 Ru at 1.84 Å.", "These further numbers aren't settled. With a calculated band mass of 20 free-electron masses, a hydrogen-like model would bind the electron at a charge of 0 by roughly 0.092 eV, though it doesn't hold for so tight an orbit.", "These numbers aren't settled, and are only for information. With the Fermi level at the valence-band top, the formation energy came out at 1.50 eV or less at a charge of 0. A bound isn't a run's energy, but that of the next charge with a weakly bound carrier added.", "The remaining notes are on the crystal's structure and ground state.", "Learned potentials relaxed some other structures of this formula and put them higher, and DFT didn't calculate them, so one may still be lower."]}, "run_times": {"this_property": ["Our DFT code, r²SCAN single point (8 atoms, 5×5×5 k-mesh): 4 s on 4 vCPUs (AMD EPYC 9R45).", "Our DFT code, HSE06 single point with band energies, 4 runs (8 atoms, 128 k-points): from 33 s (bands at 2 k-points) to 2.5 min (bands at 15 k-points) on 16 vCPUs (AMD EPYC), summing to 7.3 min.", "Our DFT code, r²SCAN single point with band energies (8 atoms, 250 k-points, bands at 4 k-points): 8 s on 4 vCPUs (AMD EPYC).", "Our DFT code, r²SCAN DFPT permittivity and Born charges with their ground state (8 atoms, 5×5×5 k-mesh): 4.9 min on 4 vCPUs (AMD EPYC).", "Our DFT code, r²SCAN DFPT Γ-point phonons with their ground state (8 atoms, 5×5×5 k-mesh): 17 min on 4 vCPUs (AMD EPYC).", "pydefect, finite-size charge corrections, 12 runs: 2 to 3 s each on 4 vCPUs (AMD EPYC), summing to 26 s.", "Its runs, timed or not, include those on the perfect crystal, and any on an element, but not those behind its hull of competing phases."]}}